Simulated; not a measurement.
{"formula": "Mg2CoIrP2", "space_group": "Ibam", "property": "magnetic ground state among collinear orders", "method": {"name": "r²SCAN", "program": "dft", "known_error": "On metals of V to Ni other than oxides and halides in our tests, it told rightly whether a magnet has a net moment or is an antiferromagnet in 82 of 96, made strong magnets' net moments 14% too large on average, and gave moments to 13 of 22 that have no magnetic order. Its competing phases and elements may have used any of our builds. Put on one zero, their energies agreed within 0.13 meV per atom in nine of ten, but about one magnetic run in fifty ended in another state."}, "notes": ["The moments are spins alone, and a site's is that within a sphere whose radius is about 0.4 of its atom's shortest bond.", "The values with spin–orbit coupling rest on a further run, with no atom moved and the spins started along c. All the others leave it out.", "r²SCAN puts the magnetic metals Cr, Fe and Co too low in energy beside many of their compounds, so one that has been made can seem unstable, most of all where that element is among its competing phases.", "Plain r²SCAN's moments in the antiferromagnetic metals that we tested were about right where the measured ones are large, but 1 to 2 μB too high where those are about 2 μB or less. Plain r²SCAN also gives moments, small or large, to many metals that have no magnetic order."], "caution": "Some of these results are doubtful; see the notes after them.", "values": {"magnetic_order": "antiferromagnetic", "kind_of_order_is_decided_in_this_method": false, "net_moment_μB_per_formula_unit": 0.0, "site_moments_μB": {"Co": [1.0, -1.0], "Ir": [0.03, -0.03]}, "with_spin_orbit": {"sizes_of_spin_moments_μB": {"Co": 0.98}}, "without_it_on_the_same_k_points": {"sizes_of_spin_moments_μB": {"Co": 0.98}}, "list_of_orders": [{"order": "the ground state's order (spins opposed in none of the Co–Co pairs at 2.75 Å, none at 5.56 Å and all at 6.47 Å)", "energy_meV_per_magnetic_atom": -3.6}, {"order": "parallel spins", "energy_meV_per_magnetic_atom": 0}, {"order": "spins opposed in none of the Co–Co pairs at 2.75 Å, all at 5.56 Å and half at 6.47 Å", "energy_meV_per_magnetic_atom": 3.1}, {"order": "spins opposed in half of the Co–Co pairs at 2.75 Å, none at 5.56 Å and none at 6.47 Å", "energy_meV_per_magnetic_atom": 41}, {"order": "spins opposed in all of the Co–Co pairs at 2.75 Å, none at 5.56 Å and none at 6.47 Å", "energy_meV_per_magnetic_atom": 66}]}, "structure": {"cell": {"a": 5.561, "b": 11.681, "c": 5.509}, "sites": [["Mg", "8j", 0.2524, 0.3348, 0], ["Co", "4a", 0, 0, 0.25], ["Ir", "4b", 0.5, 0, 0.25], ["P", "8j", 0.2256, 0.1124, 0]], "relaxed_in": "r²SCAN", "starting_structure": "a calculated one from the Alexandria database"}, "ground_state": {"method": "r²SCAN", "program": "dft", "energy_above_hull_meV_per_atom": 114}, "notes_on_the_results": {"notes": ["By their coarse meshes of k-points, the list's energies can be several meV off.", "The magnetic order is undecided, since the lowest states are too close to rank with confidence. One of them has a net moment of 1.0 μB per formula unit, and the values are for another. Spins are parallel out to 6.21 Å, and opposed in all of the Co–Co pairs at 6.47 Å and in all at 7.03 Å. The spins form alternating (010) layers, 5.8 Å apart.", "This is the lowest state found from ten collinear starts. The list's distances and energies, per Co, are from rougher runs with fewer k-points, on the structure relaxed from parallel spins. With the full k-points, and relaxed only where that promised a gain, this state lies 3.8 meV per Co below parallel spins. Relaxing this order promised next to no gain, so its structure is the one to which the parallel start relaxed. The list leaves out further states, from +42 up."]}}